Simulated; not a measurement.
{"formula": "KUBr6", "space_group": "Cc", "property": "altermagnetism and spin splitting", "method": {"name": "r²SCAN+rVV10", "program": "dft", "known_error": "Its classing of a given order agreed with a second analysis for all 137 antiferromagnets in our tests, so it is as sure as the calculated order and structure."}, "notes": ["These values belong to the calculated collinear order, which may well not be the real one, and another order would have others.", "The values leave out spin–orbit coupling.", "The remaining notes are on the crystal's structure and ground state.", "A partly filled 5f shell has several states in r²SCAN, and a calculation can end in one that is up to 0.1 eV per atom above the lowest, with another gap and another ranking of the magnetic orders.", "The moments on uranium are the spins alone, without the orbital moment, which opposes the spin and is usually as large or larger. The real moments on uranium, and their order, may be quite different, or they may vanish.", "r²SCAN puts the filled 5f levels of uranium too high and the empty ones too low, so the real gap may be much wider than r²SCAN's, as it was by 1.5 to 2 eV in our tests of three dioxides.", "With spin–orbit coupling a gap in r²SCAN+rVV10 is usually too narrow, so it needn't be nearer the real one than the gap without.", "r²SCAN+rVV10 can choose the wrong magnetic order, or give one to a crystal that really has none."], "caution": "Some of these results are doubtful; see the notes after them.", "structure": {"cell": {"a": 7.504, "b": 12.882, "c": 12.673, "beta": 103.12}, "sites": [["K", "4a", 0, 0.0931, 0], ["U", "4a", 0.0315, 0.4266, 0.0923], ["Br", "4a", 0.0587, 0.4023, 0.4754], ["Br", "4a", 0.2025, 0.3166, 0.9632], ["Br", "4a", 0.2085, 0.1202, 0.459], ["Br", "4a", 0.3612, 0.4671, 0.2256], ["Br", "4a", 0.3586, 0.0451, 0.2099], ["Br", "4a", 0.4885, 0.2428, 0.706]], "relaxed_in": "r²SCAN+rVV10", "starting_structure": "a guess, made by putting other elements into another crystal's structure, and relaxing or resizing it with learned potentials"}, "values": {"is_altermagnet": false, "largest_spin_moment_within_a_sphere_μB": 1.2, "best_other_order_less_best_altermagnet_meV_per_magnetic_atom": -0.3}, "ground_state": {"method": "r²SCAN+rVV10", "program": "dft", "energy_above_hull_meV_per_atom": 0, "magnetic_order": "antiferromagnetic"}, "notes_on_the_results": {"notes": ["In the calculated order, spins are parallel out to 6.61 Å, and opposed in all of the U–U pairs at 7.45 Å and in none at 7.50 Å. The real crystal's pattern can be another.", "It isn't an altermagnet, since a translation takes one spin's atoms to the other's, which makes the two spins' bands the same at every k-point. Of the orders that were searched, the best altermagnet lies within 0.5 meV per U of it, which is too close to rank. That compares the best order of each sort on the structure and k-points of the search's rougher runs, and so leaves out what each gains by relaxing.", "The remaining notes are on the crystal's structure and ground state.", "The crystal's relaxation moved far from the starting structure.", "The crystal's strongest bonds, judged by their lengths, formed layers before its relaxation, and now form a three-dimensional network."]}}